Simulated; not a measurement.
{"formula": "Ta6Mo2Os", "space_group": "C2/m", "property": "electric field gradients and quadrupole couplings", "method": {"name": "r²SCAN", "program": "dft", "known_error": "These runs use's own PAW data, which differ from the ground state's."}, "notes": ["The gradients are for atoms at rest. Vzz is the tensor's principal value of largest size. A coupling is the size of eQVzz/h, for the isotope's tabulated quadrupole moment Q (Stone, IAEA, INDC(NDS)-0833, 2021). A site's number counts its element's sites in the structure's order.", "Spin–orbit coupling is left out, which can move the gradients at and beside Ta and Os. In our tests it moved some heavy elements' by next to nothing, and Bi's in Bi₂Se₃ by over half.", "We haven't compared a gradient at Os with measurement, so the known error doesn't cover it."], "caution": "Some of these results are doubtful; see the notes after them.", "structure": {"cell": {"a": 13.381, "b": 4.538, "c": 5.416, "beta": 112.52}, "sites": [["Ta", "4i", 0.1135, 0, 0.5467], ["Ta", "4i", 0.2202, 0, 0.1215], ["Ta", "4i", 0.447, 0, 0.2135], ["Mo", "4i", 0.3349, 0, 0.6689], ["Os", "2a", 0, 0, 0]], "relaxed_in": "r²SCAN", "starting_structure": "a guess, made by putting other elements into another crystal's structure, and relaxing or resizing it with learned potentials"}, "values": {"sites": {"Ta1": {"Vzz_1e21_V_per_m2": 7.35, "asymmetry": 0.26, "isotope": "181Ta", "quadrupole_coupling_size_MHz": 563, "highest_NQR_line_MHz": 120}, "Ta2": {"Vzz_1e21_V_per_m2": -2.95, "asymmetry": 0.04, "isotope": "181Ta", "quadrupole_coupling_size_MHz": 226, "highest_NQR_line_MHz": 48.5}, "Ta3": {"Vzz_1e21_V_per_m2": 2.17, "asymmetry": 0.93, "isotope": "181Ta", "quadrupole_coupling_size_MHz": 166, "highest_NQR_line_MHz": 32.4}, "Mo": {"Vzz_1e21_V_per_m2": -1.75, "asymmetry": 0.11, "isotope": "95Mo", "quadrupole_coupling_size_MHz": 0.93, "highest_NQR_line_MHz": 0.278}, "Os": {"Vzz_1e21_V_per_m2": 5.23, "asymmetry": 0.08, "Vzz_axis": "at 55° to its shortest bond (to Ta)", "isotope": "189Os", "quadrupole_coupling_size_MHz": 109, "highest_NQR_line_MHz": 54.4}}}, "ground_state": {"method": "r²SCAN", "program": "dft", "energy_above_hull_meV_per_atom": 0, "magnetic_order": "none"}, "notes_on_the_results": {"notes": ["By Löwdin's projections in the DFT code, Os's d orbitals hold 6.93 electrons, and dxy + dx²−y² − (dxz + dyz)/2 − dz² is +0.03, with z along the axis of Vzz. These counts move charge from anions to cations, so they compare only between sites with like neighbours, and to about 0.03 electron. A positive imbalance makes Vzz more positive, but uneven p orbitals, which aren't counted, often outweigh it.", "At Ta1, Ta2, Ta3 and Mo, a coarser mesh of k-points may change the gradient by up to a quarter, or by 0.04 × 10²¹ V/m² where it is small.", "Where the asymmetry is near 1, Vzz's sign and axis say little."]}, "run_times": {"this_property": ["r²SCAN single point with electric field gradients (9 atoms, 2,808 k-points): 78 s on 16 vCPUs (Intel Xeon).", "r²SCAN single point with electric field gradients on a coarser k-mesh as a check (9 atoms, 1,296 k-points): 5.1 min on 4 vCPUs (Intel Xeon).", "r²SCAN single point (9 atoms, 576 k-points): 17 s on 16 vCPUs (Intel Xeon).", "Together these used 46 vCPU-minutes."]}}